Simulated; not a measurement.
{"formula": "YCu2AlGe", "space_group": "I4mm", "property": "relaxed structure and formation energy", "method": {"name": "r²SCAN", "program": "dft", "known_error": "On alloys and other crystals with few anions or none in our tests, it missed measured formation enthalpies by 0.05 eV per atom and volumes by 1.5% on average. Its competing phases and elements may have used any of our builds. Put on one zero, their energies agreed within 0.13 meV per atom in nine of ten, but about one magnetic run in fifty ended in another state."}, "notes": ["A learned potential took the relaxation's first steps, and DFT finished it. No distortion of lower symmetry was looked for, except any that an order of spins or orbitals brings, so the crystal may be unstable against one.", "The hull is built from a list of measured and predicted phases of these elements, in the same method. Most of those were relaxed by a learned potential and then loosely by DFT, which in a few left the potential's cell as it was.", "In our tests the cohesive energies of 22 transition metals missed by 0.4 eV per atom on average, and a compound carries its elements' errors in proportion.", "The states at the Fermi level are averaged over about 0.1 eV.", "The formation energy is relative to hcp Y (ferromagnetic in r²SCAN, unlike the real metal; the moments lower that metal by about 40 meV per Y atom), fcc Cu, fcc Al and diamond Ge.", "Our list of phases has no other structure of this formula, so none was compared."], "values": {"formation_energy_eV_per_atom": -0.506, "energy_above_hull_meV_per_atom": 74, "cohesive_energy_eV_per_atom": 4.38, "band_gap_eV": 0.0, "states_at_fermi_level_per_eV_per_atom": 0.3, "unenhanced_sommerfeld_coefficient_mJ_per_K2_per_mol_of_atoms": 0.72, "density_g_per_cm3": 6.21, "volume_Å3_per_atom": 16.89, "magnetic_order": "none", "dimensions_of_bonding": 3, "is_polar": true, "nearest_neighbours_Å": {"Cu–Al": 2.41, "Cu–Ge": 2.43, "Y–Ge": 3.11}, "neighbours": {"Y": "4 Ge at 3.11 Å, 4 Al at 3.16 Å and 8 Cu (4 at 3.23 and 4 at 3.29 Å)", "Cu": "2 Al at 2.41 Å, 2 Ge at 2.43 Å, 4 Cu at 2.88 Å and 4 Y (2 at 3.23 and 2 at 3.29 Å) [distorted cuboctahedron]", "Al": "4 Cu at 2.41 Å, 1 Ge at 2.48 Å and 4 Y at 3.16 Å", "Ge": "4 Cu at 2.43 Å, 1 Al at 2.48 Å and 4 Y at 3.11 Å"}, "lowest_mixture_of_other_formulas": [{"formula": "YCu6Al5", "space_group": "Fddd", "share_of_atoms": 0.48, "formation_energy_eV_per_atom": -0.411, "structure_is_by_analogy": true}, {"formula": "Y3Cu4Ge4", "space_group": "Immm", "share_of_atoms": 0.22, "formation_energy_eV_per_atom": -0.689, "structure_is_from": "the Materials Project"}, {"formula": "Y3Cu2Ge4", "space_group": "C2/m", "share_of_atoms": 0.18, "formation_energy_eV_per_atom": -0.77, "structure_is_from": "Alexandria"}, {"formula": "YCuGe", "space_group": "P6_3/mmc", "share_of_atoms": 0.12, "formation_energy_eV_per_atom": -0.766, "structure_is_by_analogy": true}], "energy_above_that_mixture_meV_per_atom": 74}, "structure": {"cell": {"a": 4.071, "c": 10.191}, "sites": [["Y", "2a", 0, 0, 0], ["Cu", "4b", 0, 0.5, 0.2462], ["Al", "2a", 0, 0, 0.3733], ["Ge", "2a", 0, 0, 0.6166]], "relaxed_in": "r²SCAN", "before_relaxation": {"source": "a calculated one from the Open Quantum Materials Database", "space_group": "I4mm", "cell": {"a": 4.091, "c": 10.235}, "sites": [["Y", "2a", 0, 0, 0], ["Cu", "4b", 0, 0.5, 0.247], ["Al", "2a", 0, 0, 0.3741], ["Ge", "2a", 0, 0, 0.6162]]}}, "notes_on_the_results": {"notes": ["No lower state came from starting with parallel or opposed spins."]}, "run_times": {"relaxation_and_ground_state": ["The learned potential PET-MAD, first guess at the structure, which DFT may not use (5 atoms): 18 s on 4 vCPUs (AMD EPYC).", "r²SCAN single point, 10 runs: from 7 s (5 atoms, 400 k-points, light settings) to 33 s (10 atoms, 200 k-points, spin-polarised, light settings) on 4 vCPUs (AMD EPYC), summing to 2.2 min.", "r²SCAN single point (10 atoms, 288 k-points, spin-polarised, light settings): 17 s on 16 vCPUs (AMD EPYC).", "r²SCAN relaxation, 2 runs (5 atoms, 5 steps): 16 s (512 k-points) and 22 s (1,125 k-points) on 4 vCPUs (AMD EPYC).", "r²SCAN single point with band energies (5 atoms, 512 k-points, bands at 284 k-points): 24 s on 4 vCPUs (AMD EPYC).", "Together these used 19 vCPU-minutes."]}}